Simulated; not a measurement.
{"series": "on several surfaces: SbCl₃ binds at X–H and loses Cl as HCl", "what_changes": "the surface", "about": "These values are gathered from the members' own records, and the series may have further members that aren't given here. A pair of members is compared in the methods that have both. The methods disagree on it if two put it in opposite orders, each by more than any stated margin, and it's otherwise too close to tell if one is within that margin. Signs are counted likewise. A percentage is null where the mean size is within the margin. Agreement between methods doesn't show that they're right.", "quantities": [{"quantity": "the barrier from the lowest earlier minimum on the surface to the saddle, in eV", "methods_and_checks": [{"for": ["Si(100)-(2×1), with one H on each dimer atom"], "about": "Plane-wave PAW DFT on slabs in the DFT code, with no zero-point terms. A learned potential proposed the structures, r²SCAN+rVV10 converged them, and any other method is a single point on those. This sort of step hasn't been checked against measurements. Where 17 of our saddles' energies from the gas were set against experiments, mostly for small molecules on silicon and metals, r²SCAN+rVV10 was off by 0.38 eV on average (70% of their mean size), and too low in 16. On the same structures the error was 0.30 eV (55%) in rev-vdW-DF2, 0.28 eV (51%) in RPBE. RPBE has no dispersion term, so can put a state that dispersion binds, as it does a large adsorbed molecule, far too high. The methods' agreement is therefore also counted without it. A value “on a cluster” is a hybrid's on the slab, corrected to the named method on a cluster that is cut from it, and so isn't independent of that hybrid's."}, {"for": ["hydroxylated α-Al₂O₃(0001), with 15.3 bridging OH per nm²"], "about": "Plane-wave PAW DFT on slabs in the DFT code, with no zero-point terms. A learned potential proposed the structures, r²SCAN+rVV10 converged them, and any other method is a single point on those. This sort of step missed our check against measurements. Against 4 measured apparent activation energies, of silanes with silica's OH and of water with Al–CH₃, with zero-point terms added, r²SCAN+rVV10 was off by 0.27 eV on average (31% of their mean size), and too low in 2. On the same structures the error was 0.26 eV (30%) in HSE06-D3(BJ), 0.28 eV (33%) in rev-vdW-DF2, 0.48 eV (56%) in RPBE. Of 5 differences over 0.3 eV between those cases, r²SCAN+rVV10 had the right sign in 3, and was off by 0.45 eV (55%) on average. One reference was measured in supercritical CO₂, and one is our slope through two measured rates. No barrier of a metal precursor, or on a nitride, was checked. As a rough test of energies, one molecule's ligand exchanges in r²SCAN+rVV10 released this share of a whole cycle's measured heat, which includes the film's condensation: 72% for Al₂O₃. RPBE has no dispersion term, so can put a state that dispersion binds, as it does a large adsorbed molecule, far too high. The methods' agreement is therefore also counted without it."}, {"for": ["α-cristobalite SiO₂(101) with 4.9 single silanols per nm²", "β-Si₃N₄(0001) with 6.0 NH₂ and 6.0 NH per nm²"], "about": "Plane-wave PAW DFT on slabs in the DFT code, with no zero-point terms. A learned potential proposed the structures, r²SCAN+rVV10 converged them, and any other method is a single point on those. This sort of step missed our check against measurements. Against 4 measured apparent activation energies, of silanes with silica's OH and of water with Al–CH₃, with zero-point terms added, r²SCAN+rVV10 was off by 0.27 eV on average (31% of their mean size), and too low in 2. On the same structures the error was 0.26 eV (30%) in HSE06-D3(BJ), 0.28 eV (33%) in rev-vdW-DF2, 0.48 eV (56%) in RPBE. Of 5 differences over 0.3 eV between those cases, r²SCAN+rVV10 had the right sign in 3, and was off by 0.45 eV (55%) on average. One reference was measured in supercritical CO₂, and one is our slope through two measured rates. No barrier of a metal precursor, or on a nitride, was checked. As a rough test of energies, one molecule's ligand exchanges in r²SCAN+rVV10 released this share of a whole cycle's measured heat, which includes the film's condensation: 72% for Al₂O₃. RPBE has no dispersion term, so can put a state that dispersion binds, as it does a large adsorbed molecule, far too high. The methods' agreement is therefore also counted without it. A value “on a cluster” is a hybrid's on the slab, corrected to the named method on a cluster that is cut from it, and so isn't independent of that hybrid's."}], "members": [{"member": "Si(100)-(2×1), with one H on each dimer atom", "note": "Its value was withheld."}, {"member": "hydroxylated α-Al₂O₃(0001), with 15.3 bridging OH per nm²", "note": "Its own record lists a doubt. ", "r²SCAN+rVV10": 0.88, "HSE06-D3(BJ)": 0.88, "rev-vdW-DF2": 0.83, "RPBE": 1.15, "ωB97M-V": 1.04}, {"member": "α-cristobalite SiO₂(101) with 4.9 single silanols per nm²", "r²SCAN+rVV10": 0.56, "CCSD(T) on a cluster": 0.67, "HSE06-D3(BJ)": 0.62, "rev-vdW-DF2": 0.56, "RPBE": 0.85, "ωB97M-V": 0.63}, {"member": "β-Si₃N₄(0001) with 6.0 NH₂ and 6.0 NH per nm²", "note": "The path rises with no saddle."}], "agreement": {"margin": 0.03, "all methods but RPBE and CCSD(T) on a cluster": {"on_each_member's_sign": {"agree": 2, "disagree": 0}, "on_each_pair's_order": {"agree": 1, "disagree": 0}}, "all methods": {"on_each_member's_sign": {"agree": 2, "disagree": 0}, "on_each_pair's_order": {"agree": 1, "disagree": 0}}, "HSE06-D3(BJ) against r²SCAN+rVV10": {"on_each_member's_sign": {"agree": 2, "disagree": 0}, "on_each_pair's_order": {"agree": 1, "disagree": 0}, "mean_difference": 0.03, "mean_absolute_difference_as_percent_of_the_mean_size": 4.2, "mean_absolute_difference_in_changes_between_members_as_percent_of_their_mean_size": 18.7}, "rev-vdW-DF2 against r²SCAN+rVV10": {"on_each_member's_sign": {"agree": 2, "disagree": 0}, "on_each_pair's_order": {"agree": 1, "disagree": 0}, "mean_difference": -0.025, "mean_absolute_difference_as_percent_of_the_mean_size": 3.5, "mean_absolute_difference_in_changes_between_members_as_percent_of_their_mean_size": 15.6}, "ωB97M-V against r²SCAN+rVV10": {"on_each_member's_sign": {"agree": 2, "disagree": 0}, "on_each_pair's_order": {"agree": 1, "disagree": 0}, "mean_difference": 0.115, "mean_absolute_difference_as_percent_of_the_mean_size": 16.0, "mean_absolute_difference_in_changes_between_members_as_percent_of_their_mean_size": 28.1}, "RPBE against r²SCAN+rVV10": {"on_each_member's_sign": {"agree": 2, "disagree": 0}, "on_each_pair's_order": {"agree": 1, "disagree": 0}, "mean_difference": 0.28, "mean_absolute_difference_as_percent_of_the_mean_size": 38.9, "mean_absolute_difference_in_changes_between_members_as_percent_of_their_mean_size": 6.3}}}, {"quantity": "the largest rise on the whole way from the reactants to the products, any desorption included, in eV", "methods_and_checks": [{"for": ["Si(100)-(2×1), with one H on each dimer atom"], "about": "Plane-wave PAW DFT on slabs in the DFT code, with no zero-point terms. A learned potential proposed the structures, r²SCAN+rVV10 converged them, and any other method is a single point on those. This sort of step hasn't been checked against measurements. Where 17 of our saddles' energies from the gas were set against experiments, mostly for small molecules on silicon and metals, r²SCAN+rVV10 was off by 0.38 eV on average (70% of their mean size), and too low in 16. On the same structures the error was 0.30 eV (55%) in rev-vdW-DF2, 0.28 eV (51%) in RPBE. RPBE has no dispersion term, so can put a state that dispersion binds, as it does a large adsorbed molecule, far too high. The methods' agreement is therefore also counted without it. A value “on a cluster” is a hybrid's on the slab, corrected to the named method on a cluster that is cut from it, and so isn't independent of that hybrid's."}, {"for": ["hydroxylated α-Al₂O₃(0001), with 15.3 bridging OH per nm²"], "about": "Plane-wave PAW DFT on slabs in the DFT code, with no zero-point terms. A learned potential proposed the structures, r²SCAN+rVV10 converged them, and any other method is a single point on those. This sort of step missed our check against measurements. Against 4 measured apparent activation energies, of silanes with silica's OH and of water with Al–CH₃, with zero-point terms added, r²SCAN+rVV10 was off by 0.27 eV on average (31% of their mean size), and too low in 2. On the same structures the error was 0.26 eV (30%) in HSE06-D3(BJ), 0.28 eV (33%) in rev-vdW-DF2, 0.48 eV (56%) in RPBE. Of 5 differences over 0.3 eV between those cases, r²SCAN+rVV10 had the right sign in 3, and was off by 0.45 eV (55%) on average. One reference was measured in supercritical CO₂, and one is our slope through two measured rates. No barrier of a metal precursor, or on a nitride, was checked. As a rough test of energies, one molecule's ligand exchanges in r²SCAN+rVV10 released this share of a whole cycle's measured heat, which includes the film's condensation: 72% for Al₂O₃. RPBE has no dispersion term, so can put a state that dispersion binds, as it does a large adsorbed molecule, far too high. The methods' agreement is therefore also counted without it."}, {"for": ["α-cristobalite SiO₂(101) with 4.9 single silanols per nm²", "β-Si₃N₄(0001) with 6.0 NH₂ and 6.0 NH per nm²"], "about": "Plane-wave PAW DFT on slabs in the DFT code, with no zero-point terms. A learned potential proposed the structures, r²SCAN+rVV10 converged them, and any other method is a single point on those. This sort of step missed our check against measurements. Against 4 measured apparent activation energies, of silanes with silica's OH and of water with Al–CH₃, with zero-point terms added, r²SCAN+rVV10 was off by 0.27 eV on average (31% of their mean size), and too low in 2. On the same structures the error was 0.26 eV (30%) in HSE06-D3(BJ), 0.28 eV (33%) in rev-vdW-DF2, 0.48 eV (56%) in RPBE. Of 5 differences over 0.3 eV between those cases, r²SCAN+rVV10 had the right sign in 3, and was off by 0.45 eV (55%) on average. One reference was measured in supercritical CO₂, and one is our slope through two measured rates. No barrier of a metal precursor, or on a nitride, was checked. As a rough test of energies, one molecule's ligand exchanges in r²SCAN+rVV10 released this share of a whole cycle's measured heat, which includes the film's condensation: 72% for Al₂O₃. RPBE has no dispersion term, so can put a state that dispersion binds, as it does a large adsorbed molecule, far too high. The methods' agreement is therefore also counted without it. A value “on a cluster” is a hybrid's on the slab, corrected to the named method on a cluster that is cut from it, and so isn't independent of that hybrid's."}], "members": [{"member": "Si(100)-(2×1), with one H on each dimer atom", "note": "Its value was withheld."}, {"member": "hydroxylated α-Al₂O₃(0001), with 15.3 bridging OH per nm²", "note": "Its own record lists a doubt. ", "r²SCAN+rVV10": 0.88, "HSE06-D3(BJ)": 0.88, "rev-vdW-DF2": 0.83, "RPBE": 1.15, "ωB97M-V": 1.04}, {"member": "α-cristobalite SiO₂(101) with 4.9 single silanols per nm²", "r²SCAN+rVV10": 0.88, "CCSD(T) on a cluster": 0.75, "HSE06-D3(BJ)": 0.9, "rev-vdW-DF2": 0.87, "RPBE": 0.93, "ωB97M-V": 0.81}, {"member": "β-Si₃N₄(0001) with 6.0 NH₂ and 6.0 NH per nm²", "note": "No saddle was found. Its own record lists a doubt. Its path starts with one bond already parted, for which no saddle was located.", "r²SCAN+rVV10": 1.65, "CCSD(T) on a cluster": 1.5, "HSE06-D3(BJ)": 1.59, "rev-vdW-DF2": 1.6, "RPBE": 1.27, "ωB97M-V": 1.57}], "agreement": {"margin": 0.03, "all methods but RPBE and CCSD(T) on a cluster": {"on_each_member's_sign": {"agree": 3, "disagree": 0}, "on_each_pair's_order": {"agree": 2, "disagree": 1}}, "all methods": {"on_each_member's_sign": {"agree": 3, "disagree": 0}, "on_each_pair's_order": {"agree": 2, "disagree": 1}}, "HSE06-D3(BJ) against r²SCAN+rVV10": {"on_each_member's_sign": {"agree": 3, "disagree": 0}, "on_each_pair's_order": {"agree": 2, "disagree": 0, "too_close_to_tell": 1}, "mean_difference": -0.0133, "mean_absolute_difference_as_percent_of_the_mean_size": 2.3, "mean_absolute_difference_in_changes_between_members_as_percent_of_their_mean_size": 10.4}, "rev-vdW-DF2 against r²SCAN+rVV10": {"on_each_member's_sign": {"agree": 3, "disagree": 0}, "on_each_pair's_order": {"agree": 2, "disagree": 0, "too_close_to_tell": 1}, "mean_difference": -0.0367, "mean_absolute_difference_as_percent_of_the_mean_size": 3.2, "mean_absolute_difference_in_changes_between_members_as_percent_of_their_mean_size": 5.2}, "ωB97M-V against r²SCAN+rVV10": {"on_each_member's_sign": {"agree": 3, "disagree": 0}, "on_each_pair's_order": {"agree": 2, "disagree": 0, "too_close_to_tell": 1}, "mean_difference": 0.00333, "mean_absolute_difference_as_percent_of_the_mean_size": 9.1, "mean_absolute_difference_in_changes_between_members_as_percent_of_their_mean_size": 31.2}, "RPBE against r²SCAN+rVV10": {"on_each_member's_sign": {"agree": 3, "disagree": 0}, "on_each_pair's_order": {"agree": 2, "disagree": 0, "too_close_to_tell": 1}, "mean_difference": -0.02, "mean_absolute_difference_as_percent_of_the_mean_size": 20.5, "mean_absolute_difference_in_changes_between_members_as_percent_of_their_mean_size": 84.4}, "CCSD(T) on a cluster against r²SCAN+rVV10": {"on_each_member's_sign": {"agree": 2, "disagree": 0}, "on_each_pair's_order": {"agree": 1, "disagree": 0}, "mean_difference": -0.14, "mean_absolute_difference_as_percent_of_the_mean_size": 11.1, "mean_absolute_difference_in_changes_between_members_as_percent_of_their_mean_size": 2.6}}}, {"quantity": "the saddle's energy from the gas, in eV", "methods_and_checks": [{"for": ["Si(100)-(2×1), with one H on each dimer atom"], "about": "Plane-wave PAW DFT on slabs in the DFT code, with no zero-point terms. A learned potential proposed the structures, r²SCAN+rVV10 converged them, and any other method is a single point on those. This sort of step hasn't been checked against measurements. Where 17 of our saddles' energies from the gas were set against experiments, mostly for small molecules on silicon and metals, r²SCAN+rVV10 was off by 0.38 eV on average (70% of their mean size), and too low in 16. On the same structures the error was 0.30 eV (55%) in rev-vdW-DF2, 0.28 eV (51%) in RPBE. RPBE has no dispersion term, so can put a state that dispersion binds, as it does a large adsorbed molecule, far too high. The methods' agreement is therefore also counted without it. A value “on a cluster” is a hybrid's on the slab, corrected to the named method on a cluster that is cut from it, and so isn't independent of that hybrid's."}, {"for": ["hydroxylated α-Al₂O₃(0001), with 15.3 bridging OH per nm²"], "about": "Plane-wave PAW DFT on slabs in the DFT code, with no zero-point terms. A learned potential proposed the structures, r²SCAN+rVV10 converged them, and any other method is a single point on those. This sort of step missed our check against measurements. Against 4 measured apparent activation energies, of silanes with silica's OH and of water with Al–CH₃, with zero-point terms added, r²SCAN+rVV10 was off by 0.27 eV on average (31% of their mean size), and too low in 2. On the same structures the error was 0.26 eV (30%) in HSE06-D3(BJ), 0.28 eV (33%) in rev-vdW-DF2, 0.48 eV (56%) in RPBE. Of 5 differences over 0.3 eV between those cases, r²SCAN+rVV10 had the right sign in 3, and was off by 0.45 eV (55%) on average. One reference was measured in supercritical CO₂, and one is our slope through two measured rates. No barrier of a metal precursor, or on a nitride, was checked. As a rough test of energies, one molecule's ligand exchanges in r²SCAN+rVV10 released this share of a whole cycle's measured heat, which includes the film's condensation: 72% for Al₂O₃. RPBE has no dispersion term, so can put a state that dispersion binds, as it does a large adsorbed molecule, far too high. The methods' agreement is therefore also counted without it."}, {"for": ["α-cristobalite SiO₂(101) with 4.9 single silanols per nm²", "β-Si₃N₄(0001) with 6.0 NH₂ and 6.0 NH per nm²"], "about": "Plane-wave PAW DFT on slabs in the DFT code, with no zero-point terms. A learned potential proposed the structures, r²SCAN+rVV10 converged them, and any other method is a single point on those. This sort of step missed our check against measurements. Against 4 measured apparent activation energies, of silanes with silica's OH and of water with Al–CH₃, with zero-point terms added, r²SCAN+rVV10 was off by 0.27 eV on average (31% of their mean size), and too low in 2. On the same structures the error was 0.26 eV (30%) in HSE06-D3(BJ), 0.28 eV (33%) in rev-vdW-DF2, 0.48 eV (56%) in RPBE. Of 5 differences over 0.3 eV between those cases, r²SCAN+rVV10 had the right sign in 3, and was off by 0.45 eV (55%) on average. One reference was measured in supercritical CO₂, and one is our slope through two measured rates. No barrier of a metal precursor, or on a nitride, was checked. As a rough test of energies, one molecule's ligand exchanges in r²SCAN+rVV10 released this share of a whole cycle's measured heat, which includes the film's condensation: 72% for Al₂O₃. RPBE has no dispersion term, so can put a state that dispersion binds, as it does a large adsorbed molecule, far too high. The methods' agreement is therefore also counted without it. A value “on a cluster” is a hybrid's on the slab, corrected to the named method on a cluster that is cut from it, and so isn't independent of that hybrid's."}], "members": [{"member": "Si(100)-(2×1), with one H on each dimer atom", "note": "Its value was withheld."}, {"member": "hydroxylated α-Al₂O₃(0001), with 15.3 bridging OH per nm²", "note": "Its own record lists a doubt. ", "r²SCAN+rVV10": -0.08, "HSE06-D3(BJ)": -0.29, "rev-vdW-DF2": -0.09, "RPBE": 1.1, "ωB97M-V": 0.09}, {"member": "α-cristobalite SiO₂(101) with 4.9 single silanols per nm²", "r²SCAN+rVV10": -0.11, "CCSD(T) on a cluster": 0.0, "HSE06-D3(BJ)": -0.17, "rev-vdW-DF2": -0.03, "RPBE": 0.93, "ωB97M-V": -0.05}, {"member": "β-Si₃N₄(0001) with 6.0 NH₂ and 6.0 NH per nm²", "note": "The path rises with no saddle."}], "agreement": {"margin": 0.03, "all methods but RPBE and CCSD(T) on a cluster": {"on_each_member's_sign": {"agree": 0, "disagree": 1, "too_close_to_tell": 1}, "on_each_pair's_order": {"agree": 0, "disagree": 1}}, "all methods": {"on_each_member's_sign": {"agree": 0, "disagree": 2}, "on_each_pair's_order": {"agree": 0, "disagree": 1}}, "HSE06-D3(BJ) against r²SCAN+rVV10": {"on_each_member's_sign": {"agree": 2, "disagree": 0}, "on_each_pair's_order": {"agree": 0, "disagree": 0, "too_close_to_tell": 1}, "mean_difference": -0.135, "mean_absolute_difference_as_percent_of_the_mean_size": 142.1, "mean_absolute_difference_in_changes_between_members_as_percent_of_their_mean_size": null}, "rev-vdW-DF2 against r²SCAN+rVV10": {"on_each_member's_sign": {"agree": 1, "disagree": 0, "too_close_to_tell": 1}, "on_each_pair's_order": {"agree": 0, "disagree": 0, "too_close_to_tell": 1}, "mean_difference": 0.035, "mean_absolute_difference_as_percent_of_the_mean_size": 47.4, "mean_absolute_difference_in_changes_between_members_as_percent_of_their_mean_size": null}, "ωB97M-V against r²SCAN+rVV10": {"on_each_member's_sign": {"agree": 1, "disagree": 1}, "on_each_pair's_order": {"agree": 0, "disagree": 0, "too_close_to_tell": 1}, "mean_difference": 0.115, "mean_absolute_difference_as_percent_of_the_mean_size": 121.1, "mean_absolute_difference_in_changes_between_members_as_percent_of_their_mean_size": null}, "RPBE against r²SCAN+rVV10": {"on_each_member's_sign": {"agree": 0, "disagree": 2}, "on_each_pair's_order": {"agree": 0, "disagree": 0, "too_close_to_tell": 1}, "mean_difference": 1.11, "mean_absolute_difference_as_percent_of_the_mean_size": 1168.4, "mean_absolute_difference_in_changes_between_members_as_percent_of_their_mean_size": null}}}, {"quantity": "the adsorption energy, in eV", "methods_and_checks": [{"for": ["Si(100)-(2×1), with one H on each dimer atom"], "about": "Plane-wave PAW DFT on slabs in the DFT code, with no zero-point terms. A learned potential proposed the structures, r²SCAN+rVV10 converged them, and any other method is a single point on those. This sort of step hasn't been checked against measurements. Where 17 of our saddles' energies from the gas were set against experiments, mostly for small molecules on silicon and metals, r²SCAN+rVV10 was off by 0.38 eV on average (70% of their mean size), and too low in 16. On the same structures the error was 0.30 eV (55%) in rev-vdW-DF2, 0.28 eV (51%) in RPBE. RPBE has no dispersion term, so can put a state that dispersion binds, as it does a large adsorbed molecule, far too high. The methods' agreement is therefore also counted without it. A value “on a cluster” is a hybrid's on the slab, corrected to the named method on a cluster that is cut from it, and so isn't independent of that hybrid's."}, {"for": ["hydroxylated α-Al₂O₃(0001), with 15.3 bridging OH per nm²"], "about": "Plane-wave PAW DFT on slabs in the DFT code, with no zero-point terms. A learned potential proposed the structures, r²SCAN+rVV10 converged them, and any other method is a single point on those. This sort of step missed our check against measurements. Against 4 measured apparent activation energies, of silanes with silica's OH and of water with Al–CH₃, with zero-point terms added, r²SCAN+rVV10 was off by 0.27 eV on average (31% of their mean size), and too low in 2. On the same structures the error was 0.26 eV (30%) in HSE06-D3(BJ), 0.28 eV (33%) in rev-vdW-DF2, 0.48 eV (56%) in RPBE. Of 5 differences over 0.3 eV between those cases, r²SCAN+rVV10 had the right sign in 3, and was off by 0.45 eV (55%) on average. One reference was measured in supercritical CO₂, and one is our slope through two measured rates. No barrier of a metal precursor, or on a nitride, was checked. As a rough test of energies, one molecule's ligand exchanges in r²SCAN+rVV10 released this share of a whole cycle's measured heat, which includes the film's condensation: 72% for Al₂O₃. RPBE has no dispersion term, so can put a state that dispersion binds, as it does a large adsorbed molecule, far too high. The methods' agreement is therefore also counted without it."}, {"for": ["α-cristobalite SiO₂(101) with 4.9 single silanols per nm²", "β-Si₃N₄(0001) with 6.0 NH₂ and 6.0 NH per nm²"], "about": "Plane-wave PAW DFT on slabs in the DFT code, with no zero-point terms. A learned potential proposed the structures, r²SCAN+rVV10 converged them, and any other method is a single point on those. This sort of step missed our check against measurements. Against 4 measured apparent activation energies, of silanes with silica's OH and of water with Al–CH₃, with zero-point terms added, r²SCAN+rVV10 was off by 0.27 eV on average (31% of their mean size), and too low in 2. On the same structures the error was 0.26 eV (30%) in HSE06-D3(BJ), 0.28 eV (33%) in rev-vdW-DF2, 0.48 eV (56%) in RPBE. Of 5 differences over 0.3 eV between those cases, r²SCAN+rVV10 had the right sign in 3, and was off by 0.45 eV (55%) on average. One reference was measured in supercritical CO₂, and one is our slope through two measured rates. No barrier of a metal precursor, or on a nitride, was checked. As a rough test of energies, one molecule's ligand exchanges in r²SCAN+rVV10 released this share of a whole cycle's measured heat, which includes the film's condensation: 72% for Al₂O₃. RPBE has no dispersion term, so can put a state that dispersion binds, as it does a large adsorbed molecule, far too high. The methods' agreement is therefore also counted without it. A value “on a cluster” is a hybrid's on the slab, corrected to the named method on a cluster that is cut from it, and so isn't independent of that hybrid's."}], "members": [{"member": "Si(100)-(2×1), with one H on each dimer atom", "note": "Its own record lists a doubt.", "r²SCAN+rVV10": -0.41, "CCSD(T) on a cluster": -0.49, "HSE06-D3(BJ)": -0.66, "rev-vdW-DF2": -0.39, "RPBE": 0.3, "ωB97M-V": -0.5}, {"member": "hydroxylated α-Al₂O₃(0001), with 15.3 bridging OH per nm²", "note": "Its own record lists a doubt. ", "r²SCAN+rVV10": -0.96, "HSE06-D3(BJ)": -1.17, "rev-vdW-DF2": -0.92, "RPBE": -0.06, "ωB97M-V": -0.95}, {"member": "α-cristobalite SiO₂(101) with 4.9 single silanols per nm²", "r²SCAN+rVV10": -0.67, "CCSD(T) on a cluster": -0.67, "HSE06-D3(BJ)": -0.8, "rev-vdW-DF2": -0.6, "RPBE": 0.09, "ωB97M-V": -0.68}, {"member": "β-Si₃N₄(0001) with 6.0 NH₂ and 6.0 NH per nm²", "note": "Its own record lists a doubt. Its path starts with one bond already parted, for which no saddle was located.", "r²SCAN+rVV10": -1.31, "CCSD(T) on a cluster": -1.29, "HSE06-D3(BJ)": -1.49, "rev-vdW-DF2": -1.18, "RPBE": -0.08, "ωB97M-V": -1.31}], "agreement": {"margin": 0.03, "all methods but CCSD(T) on a cluster and RPBE": {"on_each_member's_sign": {"agree": 4, "disagree": 0}, "on_each_pair's_order": {"agree": 6, "disagree": 0}}, "all methods": {"on_each_member's_sign": {"agree": 2, "disagree": 2}, "on_each_pair's_order": {"agree": 5, "disagree": 0, "too_close_to_tell": 1}}, "HSE06-D3(BJ) against r²SCAN+rVV10": {"on_each_member's_sign": {"agree": 4, "disagree": 0}, "on_each_pair's_order": {"agree": 6, "disagree": 0}, "mean_difference": -0.193, "mean_absolute_difference_as_percent_of_the_mean_size": 23.0, "mean_absolute_difference_in_changes_between_members_as_percent_of_their_mean_size": 13.0}, "rev-vdW-DF2 against r²SCAN+rVV10": {"on_each_member's_sign": {"agree": 4, "disagree": 0}, "on_each_pair's_order": {"agree": 6, "disagree": 0}, "mean_difference": 0.065, "mean_absolute_difference_as_percent_of_the_mean_size": 7.8, "mean_absolute_difference_in_changes_between_members_as_percent_of_their_mean_size": 12.0}, "ωB97M-V against r²SCAN+rVV10": {"on_each_member's_sign": {"agree": 4, "disagree": 0}, "on_each_pair's_order": {"agree": 6, "disagree": 0}, "mean_difference": -0.0225, "mean_absolute_difference_as_percent_of_the_mean_size": 3.3, "mean_absolute_difference_in_changes_between_members_as_percent_of_their_mean_size": 10.4}, "RPBE against r²SCAN+rVV10": {"on_each_member's_sign": {"agree": 2, "disagree": 2}, "on_each_pair's_order": {"agree": 5, "disagree": 0, "too_close_to_tell": 1}, "mean_difference": 0.9, "mean_absolute_difference_as_percent_of_the_mean_size": 107.5, "mean_absolute_difference_in_changes_between_members_as_percent_of_their_mean_size": 56.9}, "CCSD(T) on a cluster against r²SCAN+rVV10": {"on_each_member's_sign": {"agree": 3, "disagree": 0}, "on_each_pair's_order": {"agree": 3, "disagree": 0}, "mean_difference": -0.02, "mean_absolute_difference_as_percent_of_the_mean_size": 4.2, "mean_absolute_difference_in_changes_between_members_as_percent_of_their_mean_size": 11.1}}}, {"quantity": "the reaction energy, in eV", "methods_and_checks": [{"for": ["Si(100)-(2×1), with one H on each dimer atom"], "about": "Plane-wave PAW DFT on slabs in the DFT code, with no zero-point terms. A learned potential proposed the structures, r²SCAN+rVV10 converged them, and any other method is a single point on those. This sort of step hasn't been checked against measurements. Where 17 of our saddles' energies from the gas were set against experiments, mostly for small molecules on silicon and metals, r²SCAN+rVV10 was off by 0.38 eV on average (70% of their mean size), and too low in 16. On the same structures the error was 0.30 eV (55%) in rev-vdW-DF2, 0.28 eV (51%) in RPBE. RPBE has no dispersion term, so can put a state that dispersion binds, as it does a large adsorbed molecule, far too high. The methods' agreement is therefore also counted without it. A value “on a cluster” is a hybrid's on the slab, corrected to the named method on a cluster that is cut from it, and so isn't independent of that hybrid's."}, {"for": ["hydroxylated α-Al₂O₃(0001), with 15.3 bridging OH per nm²"], "about": "Plane-wave PAW DFT on slabs in the DFT code, with no zero-point terms. A learned potential proposed the structures, r²SCAN+rVV10 converged them, and any other method is a single point on those. This sort of step missed our check against measurements. Against 4 measured apparent activation energies, of silanes with silica's OH and of water with Al–CH₃, with zero-point terms added, r²SCAN+rVV10 was off by 0.27 eV on average (31% of their mean size), and too low in 2. On the same structures the error was 0.26 eV (30%) in HSE06-D3(BJ), 0.28 eV (33%) in rev-vdW-DF2, 0.48 eV (56%) in RPBE. Of 5 differences over 0.3 eV between those cases, r²SCAN+rVV10 had the right sign in 3, and was off by 0.45 eV (55%) on average. One reference was measured in supercritical CO₂, and one is our slope through two measured rates. No barrier of a metal precursor, or on a nitride, was checked. As a rough test of energies, one molecule's ligand exchanges in r²SCAN+rVV10 released this share of a whole cycle's measured heat, which includes the film's condensation: 72% for Al₂O₃. RPBE has no dispersion term, so can put a state that dispersion binds, as it does a large adsorbed molecule, far too high. The methods' agreement is therefore also counted without it."}, {"for": ["α-cristobalite SiO₂(101) with 4.9 single silanols per nm²", "β-Si₃N₄(0001) with 6.0 NH₂ and 6.0 NH per nm²"], "about": "Plane-wave PAW DFT on slabs in the DFT code, with no zero-point terms. A learned potential proposed the structures, r²SCAN+rVV10 converged them, and any other method is a single point on those. This sort of step missed our check against measurements. Against 4 measured apparent activation energies, of silanes with silica's OH and of water with Al–CH₃, with zero-point terms added, r²SCAN+rVV10 was off by 0.27 eV on average (31% of their mean size), and too low in 2. On the same structures the error was 0.26 eV (30%) in HSE06-D3(BJ), 0.28 eV (33%) in rev-vdW-DF2, 0.48 eV (56%) in RPBE. Of 5 differences over 0.3 eV between those cases, r²SCAN+rVV10 had the right sign in 3, and was off by 0.45 eV (55%) on average. One reference was measured in supercritical CO₂, and one is our slope through two measured rates. No barrier of a metal precursor, or on a nitride, was checked. As a rough test of energies, one molecule's ligand exchanges in r²SCAN+rVV10 released this share of a whole cycle's measured heat, which includes the film's condensation: 72% for Al₂O₃. RPBE has no dispersion term, so can put a state that dispersion binds, as it does a large adsorbed molecule, far too high. The methods' agreement is therefore also counted without it. A value “on a cluster” is a hybrid's on the slab, corrected to the named method on a cluster that is cut from it, and so isn't independent of that hybrid's."}], "members": [{"member": "Si(100)-(2×1), with one H on each dimer atom", "note": "Its own record lists a doubt.", "r²SCAN+rVV10": 0.09, "CCSD(T) on a cluster": -0.1, "HSE06-D3(BJ)": -0.25, "rev-vdW-DF2": 0.07, "RPBE": 0.74, "ωB97M-V": -0.05}, {"member": "hydroxylated α-Al₂O₃(0001), with 15.3 bridging OH per nm²", "note": "Its own record lists a doubt. ", "r²SCAN+rVV10": -0.45, "HSE06-D3(BJ)": -0.67, "rev-vdW-DF2": -0.42, "RPBE": 0.43, "ωB97M-V": -0.48}, {"member": "α-cristobalite SiO₂(101) with 4.9 single silanols per nm²", "r²SCAN+rVV10": -0.03, "HSE06-D3(BJ)": -0.12, "rev-vdW-DF2": 0.04, "RPBE": 0.46, "ωB97M-V": -0.12}, {"member": "β-Si₃N₄(0001) with 6.0 NH₂ and 6.0 NH per nm²", "note": "Its own record lists a doubt.", "r²SCAN+rVV10": 0.21, "HSE06-D3(BJ)": 0.04, "rev-vdW-DF2": 0.26, "RPBE": 0.75, "ωB97M-V": 0.13}], "agreement": {"margin": 0.03, "all methods but CCSD(T) on a cluster and RPBE": {"on_each_member's_sign": {"agree": 2, "disagree": 2}, "on_each_pair's_order": {"agree": 5, "disagree": 1}}, "all methods": {"on_each_member's_sign": {"agree": 1, "disagree": 3}, "on_each_pair's_order": {"agree": 3, "disagree": 1, "too_close_to_tell": 2}}, "HSE06-D3(BJ) against r²SCAN+rVV10": {"on_each_member's_sign": {"agree": 2, "disagree": 1, "too_close_to_tell": 1}, "on_each_pair's_order": {"agree": 5, "disagree": 1}, "mean_difference": -0.205, "mean_absolute_difference_as_percent_of_the_mean_size": 105.1, "mean_absolute_difference_in_changes_between_members_as_percent_of_their_mean_size": 38.1}, "rev-vdW-DF2 against r²SCAN+rVV10": {"on_each_member's_sign": {"agree": 3, "disagree": 0, "too_close_to_tell": 1}, "on_each_pair's_order": {"agree": 5, "disagree": 0, "too_close_to_tell": 1}, "mean_difference": 0.0325, "mean_absolute_difference_as_percent_of_the_mean_size": 21.8, "mean_absolute_difference_in_changes_between_members_as_percent_of_their_mean_size": 13.8}, "ωB97M-V against r²SCAN+rVV10": {"on_each_member's_sign": {"agree": 2, "disagree": 1, "too_close_to_tell": 1}, "on_each_pair's_order": {"agree": 6, "disagree": 0}, "mean_difference": -0.085, "mean_absolute_difference_as_percent_of_the_mean_size": 43.6, "mean_absolute_difference_in_changes_between_members_as_percent_of_their_mean_size": 16.2}, "RPBE against r²SCAN+rVV10": {"on_each_member's_sign": {"agree": 2, "disagree": 1, "too_close_to_tell": 1}, "on_each_pair's_order": {"agree": 4, "disagree": 0, "too_close_to_tell": 2}, "mean_difference": 0.64, "mean_absolute_difference_as_percent_of_the_mean_size": 328.2, "mean_absolute_difference_in_changes_between_members_as_percent_of_their_mean_size": 61.0}}}]}